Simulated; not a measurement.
{"formula": "Rb3YSb2O6", "space_group": "P-3m1", "property": "orbital make-up of the electronic states", "method": {"name": "r²SCAN, with Löwdin's projections of the states", "program": "our DFT code", "known_error": "In our tests on 61 crystals, our DFT code and VASP agreed within 0.05 eV on a centre and 1 point on a share nine times in ten, but another choice of orbitals often changes a share by 10 to 60% of itself, and typically moves a centre by 0.1 eV, or by 0.3 for an early metal's d and 0.7 for a metal's p."}, "notes": ["Our DFT code projects the states on free atoms' orbitals, made orthogonal by Löwdin's method, and our own script averages over energy, so counts and shares are approximate.", "A shell's centre is the mean energy of the middle 80% of its filled states, over all its element's atoms, and its marks are the means around their 10% and 90% points. Its count includes its share of the bonds, so a formally empty shell has one too.", "What a shell has below the lowest energy that is counted, as in the 2s bands of N, O and F, is left out, so its count can be short.", "Energies are from the valence-band top, and states are counted down to −12 eV, or −17 for Rb 4p and Sb 5s. A shell may have gaps between its marks, so its centre is a mean and needn't be a level. Weight in a distant band can pull a mark far out, and the centre too.", "The shares of the highest filled and the lowest empty state are means over any states that are degenerate with them. Those within 0.3 eV can differ, since a flatter band nearby can outweigh that state.", "The rest of the states lies in shells that aren't named, such as most elements' outer s, or in no orbital, as between the atoms. At the lowest empty state it is so large that the named shells are a poor description. Most metals' empty p shells aren't projected on, so their neighbours' counts and shares take in part of that weight.", "The d shell of Y is wide enough to take in part of the neighbours' states, so its weight in the filled states can be too high.", "These states are calculated without spin–orbit coupling, which would split Rb 4p and Sb 5p.", "The remaining notes are on the crystal's structure and ground state.", "The gap in r²SCAN is typically 20 to 30% too narrow, by our tests."], "values": {"filled_shells": {"Rb 4p": {"electrons_per_atom": 6.0, "centre_eV": -9.72, "lower_mark_eV": -10.1, "upper_mark_eV": -9.5}, "Y 4d": {"electrons_per_atom": 1.3, "centre_eV": -2.68, "lower_mark_eV": -6.1, "upper_mark_eV": -1.1}, "Sb 5s": {"electrons_per_atom": 1.3, "centre_eV": -6.4, "lower_mark_eV": -7.7, "upper_mark_eV": -0.5}, "Sb 5p": {"electrons_per_atom": 1.8, "centre_eV": -3.07, "lower_mark_eV": -4.5, "upper_mark_eV": -0.7}, "O 2p": {"electrons_per_atom": 5.1, "centre_eV": -2.05, "lower_mark_eV": -4.6, "upper_mark_eV": -0.8}}, "shares_within_0.3_eV_of_the_valence_band_top_percent": {"O 2p": 62, "Sb 5p": 16, "Sb 5s": 15, "Y 4d": 1, "the rest": 5}, "shares_within_0.3_eV_of_the_conduction_band_bottom_percent": {"Sb 5p": 42, "O 2p": 16, "Y 4d": 3, "Sb 5s": 1, "the rest": 38}, "shares_of_the_highest_filled_state_percent": {"O 2p": 59, "Sb 5p": 19, "Sb 5s": 18, "the rest": 5}, "shares_of_the_lowest_empty_state_percent": {"Sb 5p": 40, "O 2p": 14, "Y 4d": 2, "the rest": 45}}, "structure": {"cell": {"a": 6.128, "c": 7.451}, "sites": [["Rb", "1a", 0, 0, 0], ["Rb", "2d", "1/3", "2/3", 0.3425], ["Y", "1b", 0, 0, 0.5], ["Sb", "2d", "1/3", "2/3", 0.8035], ["O", "6i", 0.1729, 0.8271, 0.68]], "relaxed_in": "r²SCAN", "starting_structure": "a calculated one from the Alexandria database"}, "ground_state": {"method": "r²SCAN", "program": "our DFT code", "energy_above_hull_meV_per_atom": 0, "magnetic_order": "none"}, "notes_on_the_results": {"notes": ["The highest energy at which Rb 4p holds most of the states is −9.41 eV, and the next band begins 1.50 eV above that."]}, "run_times": {"this_property": ["Our DFT code, r²SCAN single point with density of states (12 atoms, 100 k-points, 968-point k-mesh for the density of states): 21 s on 16 vCPUs (Intel Xeon)."]}}